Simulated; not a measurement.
{"formula": "Fr2AgAsI6", "space_group": "Fm-3m", "property": "spin–orbit splittings at the band edges", "method": {"name": "r²SCAN with spin–orbit coupling", "program": "dft", "known_error": "In our tests on 11 semiconductors with no atom heavier than tellurium, r²SCAN's split-off energies were typically 5% under the measured ones (in Carrier and Wei, arXiv:cond-mat/0403409), while its gaps are usually too narrow, and its spin splittings have had only one test against measurement (Sakano et al., arXiv:1205.3005)."}, "notes": ["The bands, and so the gap, were made self-consistent with spin–orbit coupling, with no atom moved.", "The crystal has an inversion, which with time reversal keeps every level twofold, so no band's spins are split.", "The remaining notes are on the crystal's structure and ground state.", "Nearly all the compounds of Fr from which the hull is built are copies of like elements' compounds, so a missing competing phase is likelier than usual.", "r²SCAN+rVV10 puts Cu's and Ag's filled d levels too high, so such a compound's gap is typically 1 to 2 eV too narrow, and can close."], "structure": {"cell": {"a": 11.673}, "sites": [["Fr", "8c", 0.25, 0.25, 0.25], ["Ag", "4a", 0, 0, 0], ["As", "4b", 0.5, 0.5, 0.5], ["I", "24e", 0.2538, 0, 0]], "relaxed_in": "r²SCAN+rVV10", "starting_structure": "a guess, made by putting other elements into a known structure and scaling its cell"}, "values": {"r²SCAN_gap_without_the_coupling_eV": 0.46, "r²SCAN_gap_with_the_coupling_eV": 0.38, "valence_top_at": "X", "conduction_bottom_at": "L", "valence_spin_splitting_meV": 0, "valence_spin_splitting_coefficient_α_eV_Å": 0, "conduction_spin_splitting_meV": 0, "conduction_spin_splitting_coefficient_α_eV_Å": 0}, "ground_state": {"method": "r²SCAN+rVV10", "program": "dft", "energy_above_hull_meV_per_atom": 17, "magnetic_order": "none"}, "notes_on_the_results": {"notes": ["Without the coupling, neither edge is a threefold level that lies clear of the other bands, so no split-off energy is given."]}, "run_times": {"this_property": ["r²SCAN single point, 2 runs (10 atoms): 14 s (3×3×3 k-mesh) and 17 s (5×5×5 k-mesh) on 4 vCPUs (Intel Xeon).", "r²SCAN single point with band energies, 4 runs (10 atoms, 4×4×4 k-mesh): from 24 s (bands at 15 k-points) to 41 s (bands at 34 k-points) on 4 vCPUs (Intel Xeon), summing to 2.2 min.", "r²SCAN+SOC single point with band energies (10 atoms, 4×4×4 k-mesh, with a search for the band edges over many further k-points): 3.3 min on 16 vCPUs (Intel Xeon).", "Together these used 63 vCPU-minutes."]}}